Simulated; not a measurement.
{"formula": "La3B2N3", "space_group": "P2/m", "property": "optical response and colour of a metal", "method": {"name": "r²SCAN", "program": "dft", "known_error": "In our tests on 21 metals, its reflectance near 633 nm missed the measured one by 4 percentage points in the median, but by 19 to 28 in copper, TiN and AuAl₂, and in an earlier test by 38 in VN."}, "notes": ["The spectrum is that of independent particles, without local fields or spin–orbit coupling. The free electrons' damping isn't calculated, but taken as 0.1 eV. The transitions between bands are smeared by 0.1 eV, and their lifetimes, which would smooth peaks and dips, are left out.", "A reflectance is a flat surface's at normal incidence, and the colour is that of its mirror reflection in daylight. They and ε are means over polarisations. The film is free-standing and has that mean ε, and the sunlight is AM1.5G. The sphere is far smaller than the wavelength, and a value for a range is a mean over photon energy.", "r²SCAN misplaces the f levels of La, so the transitions from or to them are unreliable.", "The lowest plasmon is taken as the first energy at which ε₁ rises through zero with an ε₂ under 2, or under 5 if that zero is sharp. The strongest peak of energy loss can lie far higher. Over 8 eV ε₁ often grazes zero, so the plasmon can be many eV wide, and another zero could have counted. Its energy hasn't been tested against measurement."], "values": {"unscreened_plasma_energy_of_free_electrons_eV": 3.46, "least_unscreened_plasma_energy_over_polarisations_eV": 2.54, "polarisation_of_plasmon_and_onset": "in the direction in which the crystal conducts best", "lowest_plasmon_eV": 12.64, "interband_onset_eV": null, "reflectance_percent": {"450 nm": 27, "550 nm": 33, "633 nm": 34, "650 nm": 35}, "permittivity_at_633_nm": {"ε1": 4.7, "ε2": 6.6}, "interband_ε2": {"0.5 eV": 12, "0.75 eV": 13, "1 eV": 8.6, "1.25 eV": 5.5, "1.5 eV": 5.8, "2 eV": 6.5, "3 eV": 5.7, "5 eV": 5.1}, "colour_CIELAB": {"L*": 63, "a*": 0, "b*": 7, "C*": 7}, "sunlight_absorbed_by_an_opaque_piece_percent": 61, "daylight_through_a_10_nm_film_percent": 50, "width_of_hyperbolic_range_eV": 0.25, "absorption_of_a_small_sphere_in_water_um2_per_um3": {"400 to 700 nm": 19, "700 to 1350 nm": 11}, "mean_interband_ε2_from_800_to_2500_nm": 8.9}, "structure": {"cell": {"a": 3.714, "b": 3.816, "c": 9.043, "beta": 99.44}, "sites": [["La", "1a", 0, 0, 0], ["La", "2n", 0.3864, 0.5, 0.7013], ["B", "2m", 0.1414, 0, 0.4386], ["N", "1e", 0.5, 0.5, 0], ["N", "2m", 0.1081, 0, 0.2802]], "relaxed_in": "r²SCAN", "starting_structure": "a calculated one, made by putting other elements into a structure from the Materials Project or the Crystallography Open Database and relaxing it with the learned potential PET-OMat"}, "ground_state": {"method": "r²SCAN", "program": "dft", "energy_above_hull_meV_per_atom": 30, "magnetic_order": "none"}, "notes_on_the_results": {"notes": ["The free electrons' plasma energy is 3.46 eV (4.2 at 4° from a, 3.4 along b and 2.5 nearly perpendicular to the ab plane). The plasmon is given for light polarised in the direction in which the crystal conducts best. That polarisation's ε₁ first rises through zero at 2.42 eV, but with an ε₂ of 3.7 that is too damped to count as a plasmon. With such a loss a zero counts only if its width is under a fifth of its energy, and this one's width is 1.43 eV. The lowest zero that is sharp, or has little loss, is the plasmon at 12.64 eV.", "Up to 8 eV, the mean ε₂ of the transitions between bands has local peaks of 14 at 0.6 eV and 7.7 at 2.4 eV. For light polarised in the direction in which the crystal conducts best, the ε₂ of the transitions between bands is already over 1 at 0.3 eV, the lowest energy that is looked at, so no onset is given. A clear window, in which it stays under 1 just above the plasmon, is looked for only where the plasmon lies under 5 eV.", "At 633 nm, by axis, ε is −1.3 + 5.3i at 8° from a, 3.4 + 6.8i along b and 12 + 7.6i nearly perpendicular to the ab plane. Depending on the polarisation, the reflectance runs from 29 to 38%, a contrast of 9 points.", "Between 0.5 and 5 eV, a small sphere of it in water absorbs with its most prominent peak at 1.01 eV, where its cross-section for each volume is 12 μm² per μm³ and ε is −2.8 + 3.6i for the polarisation that absorbs most. By 5 eV that cross-section has risen further, to 39. The sphere's plasmon needs ε₁ near −3.5 and a small ε₂.", "From 1.17 eV to 1.42 eV the crystal is hyperbolic: ε₁ is negative for one polarisation and positive for another, and in both larger in size than ε₂. The loss matters least at 1.32 eV, where ε is −9.5 + 7.4i at 6° from a and 4.0 + 3.1i along b. Its lower end is set by the positive ε₁, and just beyond it ε is 7.6 + 7.7i nearly perpendicular to the ab plane. Its upper end is set by the negative ε₁, and just beyond it ε is −6.8 + 6.8i at 7° from a."]}, "run_times": {"this_property": ["r²SCAN single point with independent-particle optics (8 atoms, 480 k-points, 240-point k-mesh for the optics, 104 bands, k·p interpolation between the k-points): 81 s on 4 vCPUs (AMD EPYC)."]}}